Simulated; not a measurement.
{"molecule": "SiPhCl3", "what": "The cross section and rate for the ionisation of trichloro(phenyl)silane by electrons, with its polarisability, in the gas", "formula": "C6H5Cl3Si", "ligands": {"Ph": "phenyl"}, "about": "Each species is calculated as one molecule in vacuum, in its lowest form found. Molecules are chosen to fill series, and some have never been made.", "series": ["The ions of MPhCl3, in the gas", "The ions of SiCl3X, in the gas", "The ions of SiPhX3, in the gas", "The ions of SiPhClₙ, in the gas"], "method": {"structure": "The lowest form found of the neutral, a singlet, from starts that the learned potential OrbMol-v2 proposed. It was relaxed in ωB97X-D3(BJ), in PySCF.", "cross_section": "The binary-encounter-Bethe (BEB) model of Kim and Rudd (Phys. Rev. A 50, 3954), a formula with no fitted constant, on the binding and kinetic energies of Hartree–Fock orbitals from PySCF 2.15.1. Those are in def2-TZVP. The level with the largest share (99%) of the orbital that ωB97X-D3(BJ)'s ion lacks is moved to ωB97M-V's vertical ionisation energy, as is any that lies above that, and the others keep Hartree–Fock's energies, which are often too deep. The rates depend strongly on those levels, so they're rougher than the peak. It's the total over all the ions that a collision gives, but leaves out excitation followed by autoionisation. Orbitals of like energies are listed together. Atoms beyond Ne have that basis uncontracted, and SBKJC core potentials, after Huo and Kim (Chem. Phys. Lett. 319, 576). Ionisation from those cores is left out.", "on_G₀W₀'s_levels": "The same sum, on ωB97X-D3(BJ)'s orbitals in that basis, with their binding energies from PySCF's G₀W₀ (density-fitted, by analytic continuation), and with no level moved. Each estimates a band of the photoelectron spectrum, without spin–orbit coupling, though beyond about 20 eV a real band often breaks up into satellites. Levels that DFT puts deeper than 40 eV only keep DFT's energies, and are marked so. A level's make-up is Löwdin's, in the free atoms' orbitals.", "dipole_and_polarisability": "ωB97M-V without its VV10 term, in PySCF, with all electrons in x2c-TZVPPall and diffuse functions. The polarisability is the electronic part alone, from the dipole in small static fields."}, "checks_against_measurements": ["On 13 measured peak cross sections of main-group molecules (etchants, CO2 and halides of Si, Ga, Ge and Sn), BEB on Hartree–Fock's levels is off by a mean of 1.54 Å² (20.6%), and it misses the limits that were set beforehand (20% in values, 50% in their differences, and 85% of those with the right sign). Its mean signed error is -9.8%, and its largest is 3.71 Å². Its differences between related molecules are 38% off, and 10 of the 11 that are clearly not zero have the right sign. On those 13, BEB on G₀W₀'s levels is off by 22.7%, and misses the limits too. On 7 more (alcohols, oxides of nitrogen and C2H2), which are too few to judge, the two are off by 12.5% and 20.6%, or 16.1% and 19.5% with a rough value for SiMe4.", "The rates, and the cross sections away from the peak, aren't checked.", "On 240 measured photoelectron bands up to 20 eV, of 50 small closed-shell molecules with no metal (matched in order), G₀W₀ is off by a mean of 0.24 eV (1.6%) and at most 1.0 eV, which passes the limit of 3% that was set beforehand. On 58 measured first bands of closed shells, many with heavy atoms, G₀W₀ is off by a mean of 0.15 eV (1.3%) and at most 0.5 eV, which passes the limit of 3% that was set beforehand. Radicals' aren't checked.", "On 16 measured polarisabilities (of hydrides, halides, three metallocenes and OsO4), ωB97M-V is off by a mean of 0.31 Å³ (3.6%), which passes the limit of 6% that was set beforehand, as do its trends. It had no case like this one, so this counts as unchecked."], "vertical_ionisation_energy_eV": {"ωB97M-V": 9.58, "PBE0-D3(BJ)": 9.5, "r²SCAN-D4": 9.38, "B2GP-PLYP-D3(BJ)": 9.65, "CCSD(T)": 9.73}, "Hartree–Fock_orbitals_[binding_eV,kinetic_eV,electrons]": [[9.6, 28.0, 2, "moved to the ionisation energy"], [9.7, 28.1, 2], [12.4, 25.0, 2], [12.5, 32.2, 2], [12.8, 24.6, 4], [13.6, 23.1, 4], [13.9, 37.0, 2], [14.1, 28.0, 2], [14.2, 24.9, 2], [15.6, 22.1, 4], [16.0, 28.8, 2], [16.4, 32.1, 2], [17.4, 32.2, 2], [17.5, 38.5, 2], [18.8, 25.0, 2], [20.0, 23.0, 2], [22.9, 38.1, 4], [28.0, 41.9, 4], [29.9, 14.9, 4], [31.1, 15.6, 2], [31.8, 36.1, 2], [306.3, 435.9, 12]], "BEB_cross_section_Å²": {"10 eV": 0.105, "12 eV": 0.744, "15 eV": 2.78, "20 eV": 7.86, "30 eV": 15.4, "50 eV": 21.8, "70 eV": 23.1, "100 eV": 22.4, "200 eV": 17.6, "500 eV": 10.2, "1000 eV": 6.17}, "its_peak": {"eV": 74, "Å²": 23.1}, "BEB_rate_coefficient_for_Maxwellian_electrons_m³_per_s": {"kT = 2 eV": {"value": 4.7e-16, "with_the_methods'_highest_and_lowest_ionisation_energies": [4.6e-16, 5e-16]}, "kT = 3 eV": {"value": 4e-15, "with_the_methods'_highest_and_lowest_ionisation_energies": [4e-15, 4.2e-15]}, "kT = 5 eV": {"value": 2.8e-14, "with_the_methods'_highest_and_lowest_ionisation_energies": [2.8e-14, 2.8e-14]}, "kT = 10 eV": {"value": 1.5e-13, "with_the_methods'_highest_and_lowest_ionisation_energies": [1.5e-13, 1.5e-13]}}, "on_G₀W₀'s_levels": {"G₀W₀_levels_[binding_eV,kinetic_eV,electrons,make-up]": [[9.7, 30.1, 4, "95% C 2p"], [11.5, 33.6, 2, "45% C 2p, 41% Cl 3p"], [11.7, 25.4, 2, "99% Cl 3p"], [12.0, 24.9, 4, "94% Cl 3p"], [12.7, 23.8, 2, "93% Cl 3p"], [12.7, 33.5, 2, "48% C 2p, 31% Cl 3p"], [12.8, 26.7, 2, "71% Cl 3p"], [13.1, 25.0, 2, "81% C 2p"], [13.1, 29.7, 2, "46% Cl 3p, 34% C 2p"], [14.5, 23.3, 4, "66% Cl 3p"], [14.6, 27.4, 2, "43% C 2p, 31% Cl 3p"], [14.9, 32.7, 2, "69% C 2p, 23% H 1s"], [15.6, 37.9, 2, "89% C 2p"], [15.9, 34.0, 2, "38% C 2p, 34% H 1s"], [17.2, 24.9, 2, "30% C 2p, 28% Cl 3p"], [18.1, 23.2, 2, "46% C 2p"], [20.0, 38.4, 4, "50% C 2p, 30% C 2s"], [23.9, 42.6, 4, "58% C 2s, 27% C 2p"], [25.3, 15.0, 4, "84% Cl 3s"], [26.3, 23.8, 2, "45% Cl 3s, 27% C 2s"], [26.8, 28.3, 2, "46% C 2s, 27% Cl 3s"], [280.2, 435.4, 12, "99% C 1s", "DFT's"]], "BEB_cross_section_Å²": {"10 eV": 0.0923, "12 eV": 0.782, "15 eV": 3.71, "20 eV": 9.79, "30 eV": 18.4, "50 eV": 25.1, "70 eV": 26.3, "100 eV": 25.3, "200 eV": 19.6, "500 eV": 11.3, "1000 eV": 6.8}, "its_peak": {"eV": 70, "Å²": 26.3}, "BEB_rate_coefficient_for_Maxwellian_electrons_m³_per_s": {"kT = 2 eV": 5.8e-16, "kT = 3 eV": 5.1e-15, "kT = 5 eV": 3.5e-14, "kT = 10 eV": 1.8e-13}, "agreement": "Its first level, at 9.65 eV, is 1% above ωB97M-V's vertical ionisation energy. Its peak is 14% above that on Hartree–Fock's levels, and its rate at kT = 3 eV is 25% above theirs."}, "in_ωB97M-V": {"dipole_moment_D": 2.64, "mean_polarisability_Å³": 19.8}, "atoms_in_ωB97X-D3(BJ)_Å": "Si 0.000 0.000 0.000; C 2.759 -0.526 0.263; C 4.076 -0.610 -0.189; C 4.371 -0.341 -1.528; C 3.351 0.013 -2.413; C 2.034 0.097 -1.961; C 1.725 -0.171 -0.618; H 2.533 -0.745 1.311; H 4.874 -0.890 0.504; H 5.403 -0.410 -1.883; H 3.582 0.221 -3.461; H 1.239 0.369 -2.661; Cl -0.339 1.871 0.726; Cl -0.359 -1.317 1.508; Cl -1.340 -0.335 -1.493", "run_times": ["ωB97X-D3(BJ) relaxations of a neutral species, with its vibrations, and its single points in four functionals and with spin–orbit coupling, and its ions at that structure, its Hartree–Fock orbitals and its dipole in small fields, in PySCF (15 atoms): 932 s on 8 vCPUs (AMD EPYC).", "ωB97X-D3(BJ) single points of a neutral and its cation, with the neutral's Hartree–Fock orbitals and G0W0 levels, in PySCF (15 atoms): 225 s on 8 vCPUs (AMD EPYC)."]}